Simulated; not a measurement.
{"series": "RuF2* → RuF* + F*, on the clean faces of conductors", "what_changes": "the face", "about": "These values are gathered from the members' own records, and the series may have further members that aren't given here. A pair of members is compared in the methods that have both. The methods disagree on it if two put it in opposite orders, each by more than any stated margin, and it's otherwise too close to tell if one is within that margin. Signs are counted likewise. A percentage is null where the mean size is within the margin. Agreement between methods doesn't show that they're right.", "quantities": [{"quantity": "the reaction's energy, in eV", "methods_and_checks": ["Plane-wave PAW DFT. rev-vdW-DF2 made the structures and vibrations, from starts that learned potentials proposed, and r²SCAN+rVV10, optB88-vdW and RPBE are single points on those structures. optB88-vdW is close kin to rev-vdW-DF2, so their agreement shows little, and RPBE has no dispersion, so it binds large fragments too weakly. A star marks what is adsorbed. Each fragment is alone in its cell on a clean face, where a film that grows is crowded and rough. Energies are electronic, with no zero-point energy unless they say so. Against 9 binding energies of H, O and small molecules on Ru, Rh and Ir, derived from measurements, the mean absolute error was 0.33 eV (29% of the mean size) in rev-vdW-DF2, 0.49 (43%) in r²SCAN+rVV10, 0.33 (29%) in optB88-vdW and 0.29 (25%) in RPBE. In rev-vdW-DF2, all of them were too strong. RPBE's error is mostly that of NH₃ and two alkanes, which it binds too weakly or not at all. In rev-vdW-DF2, 7 differences between them of over 0.2 eV (0.61 on average) were 25% off, and 100% had the right sign. So rev-vdW-DF2 missed our pass mark (0.2 eV and 25%, with differences under 50% off and 85% right in sign). Trends between faces are barely tested. No measured case had a halogen, a precursor or a large ligand, or was on Mo or a compound. In all 26 whole reactions that were checked against tabulated enthalpies (of metal halides, carbonyls and RuO₄), all four methods put the way from the gaseous precursor to the film too far uphill, by a mean 1.6 to 1.9 eV a molecule (47% to 57% of the mean size). Their spread doesn't show this error, and how it's shared among the steps is unknown."], "members": [{"member": "CsCl-type RuSi(110)", "rev-vdW-DF2": -0.79, "r²SCAN+rVV10": -0.63, "optB88-vdW": -0.89, "RPBE": -1.04}, {"member": "Ru(0001)", "rev-vdW-DF2": -0.41, "r²SCAN+rVV10": -0.42, "optB88-vdW": -0.41, "RPBE": -0.38}, {"member": "RuAl(100)", "rev-vdW-DF2": -0.41, "r²SCAN+rVV10": -0.04, "optB88-vdW": -0.4, "RPBE": -0.69}, {"member": "RuAl(110)", "rev-vdW-DF2": -0.14, "r²SCAN+rVV10": -0.02, "optB88-vdW": -0.09, "RPBE": -0.23}], "agreement": {"margin": 0.05, "all methods but RPBE": {"on_each_member's_sign": {"agree": 2, "disagree": 0, "too_close_to_tell": 2}, "on_each_pair's_order": {"agree": 4, "disagree": 0, "too_close_to_tell": 2}}, "all methods": {"on_each_member's_sign": {"agree": 2, "disagree": 0, "too_close_to_tell": 2}, "on_each_pair's_order": {"agree": 4, "disagree": 1, "too_close_to_tell": 1}}, "r²SCAN+rVV10 against rev-vdW-DF2": {"on_each_member's_sign": {"agree": 2, "disagree": 0, "too_close_to_tell": 2}, "on_each_pair's_order": {"agree": 4, "disagree": 0, "too_close_to_tell": 2}, "mean_difference": 0.16, "mean_absolute_difference_as_percent_of_the_mean_size": 37.7, "mean_absolute_difference_in_changes_between_members_as_percent_of_their_mean_size": 60.5}, "optB88-vdW against rev-vdW-DF2": {"on_each_member's_sign": {"agree": 4, "disagree": 0}, "on_each_pair's_order": {"agree": 5, "disagree": 0, "too_close_to_tell": 1}, "mean_difference": -0.01, "mean_absolute_difference_as_percent_of_the_mean_size": 9.1, "mean_absolute_difference_in_changes_between_members_as_percent_of_their_mean_size": 23.6}, "RPBE against rev-vdW-DF2": {"on_each_member's_sign": {"agree": 4, "disagree": 0}, "on_each_pair's_order": {"agree": 5, "disagree": 0, "too_close_to_tell": 1}, "mean_difference": -0.147, "mean_absolute_difference_as_percent_of_the_mean_size": 37.1, "mean_absolute_difference_in_changes_between_members_as_percent_of_their_mean_size": 55.9}}}, {"quantity": "the barrier, as the rise from the reactants to the highest of them, the top and the products, in eV", "methods_and_checks": ["Plane-wave PAW DFT. rev-vdW-DF2 made the structures and vibrations, from starts that learned potentials proposed, and r²SCAN+rVV10, optB88-vdW and RPBE are single points on those structures. optB88-vdW is close kin to rev-vdW-DF2, so their agreement shows little, and RPBE has no dispersion, so it binds large fragments too weakly. A star marks what is adsorbed. Each fragment is alone in its cell on a clean face, where a film that grows is crowded and rough. Energies are electronic, with no zero-point energy unless they say so. Against 15 barriers of small molecules on Ru, Rh, Ir and NiAl, derived from measurements (three are those of functionals that match molecular beams, one of them RPBE), the mean absolute error was 0.41 eV (46% of the mean size) in rev-vdW-DF2, 0.50 (55%) in r²SCAN+rVV10, 0.35 (39%) in optB88-vdW and 0.16 (18%) in RPBE. On average rev-vdW-DF2 put the 7 from the gas 0.56 eV (77%) too low, the 5 splittings on the surface 0.29 eV (31%) too low and the 3 recombinations 0.28 eV (22%) too high. In rev-vdW-DF2, 29 differences between them of over 0.2 eV (0.87 on average) were 58% off, and 86% had the right sign. So rev-vdW-DF2 missed our pass mark (0.2 eV and 25%, with differences under 50% off and 85% right in sign). RPBE met it. Trends between faces are barely tested. No measured case had a halogen, a precursor or a large ligand, or was on Mo or a silicide. In all 26 whole reactions that were checked against tabulated enthalpies (of metal halides, carbonyls and RuO₄), all four methods put the way from the gaseous precursor to the film too far uphill, by a mean 1.6 to 1.9 eV a molecule (47% to 57% of the mean size). Their spread doesn't show this error, and how it's shared among the steps is unknown."], "members": [{"member": "CsCl-type RuSi(110)", "rev-vdW-DF2": 0.35, "r²SCAN+rVV10": 0.55, "optB88-vdW": 0.36, "RPBE": 0.21}, {"member": "Ru(0001)", "rev-vdW-DF2": 0.16, "r²SCAN+rVV10": 0.18, "optB88-vdW": 0.15, "RPBE": 0.15}, {"member": "RuAl(100)", "note": "The Ru–F distance is already 2.50 Å in the minimum before this saddle, which is past what counts as a bond. ", "r²SCAN+rVV10": 0.26, "optB88-vdW": 0.17, "RPBE": 0.09}, {"member": "RuAl(110)", "rev-vdW-DF2": 0.64, "r²SCAN+rVV10": 0.67, "optB88-vdW": 0.62, "RPBE": 0.59}]}]}